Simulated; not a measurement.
{"formula": "Cs3TaS4", "space_group": "Pnma", "property": "effective masses", "method": {"name": "r²SCAN+rVV10 without spin–orbit coupling or phonons, as the bare bands' conductivity masses, averaged over each edge's carriers at 300 K", "program": "The DFT code and BoltzTraP2 26.3.1", "known_error": "We have no test on bands as narrow as its holes', whose masses depend strongly on the functional, and whose real carriers often hop as small polarons, while in our tests the electrons' masses of 12 semiconductors were 8% off HSE06's."}, "notes": ["A carrier's mass is the harmonic mean over directions.", "The distance to the next band is the least at one k-point, among the states within 0.1 eV of the edge.", "Spin–orbit coupling on its heavy atoms can change the masses markedly.", "Coordinates of k are in the reciprocal axes of the conventional cell.", "The remaining notes are on the crystal's structure and ground state.", "The gap in r²SCAN+rVV10 is typically 20 to 30% too narrow, by our tests."], "structure": {"cell": {"a": 9.91, "b": 11.494, "c": 9.93}, "sites": [["Cs", "4c", 0.1492, 0.25, 0.0872], ["Cs", "8d", 0.0461, 0.5393, 0.2915], ["Ta", "4c", 0.2222, 0.25, 0.5179], ["S", "4c", 0.0095, 0.25, 0.43], ["S", "4c", 0.2076, 0.25, 0.7461], ["S", "8d", 0.1678, 0.5861, 0.9522]], "relaxed_in": "r²SCAN+rVV10", "starting_structure": "a measured one from the Crystallography Open Database"}, "values": {"electron_mass_mₑ": 2.2, "electron_masses_by_direction_mₑ": {"along a": 1.7, "along c": 2.3, "along b": 3.2}, "electron_density_of_states_mass_mₑ": 2.3, "effective_density_of_conduction_states_at_300_K_per_cm3": 8.8e+19, "conduction_bottom_at": "Γ", "distance_to_the_next_conduction_band_eV": 0.02, "hole_mass_mₑ": 11, "hole_masses_by_direction_mₑ": {"along a": 7.5, "along b": 7.8, "along c": 46}, "hole_density_of_states_mass_mₑ": 9.7, "effective_density_of_valence_states_at_300_K_per_cm3": 7.6e+20, "valence_top_at": "near k = (0, 0, 0.33)", "distance_to_the_next_valence_band_eV": 0.0}, "ground_state": {"method": "r²SCAN+rVV10", "program": "dft", "energy_above_hull_meV_per_atom": 0, "magnetic_order": "none"}, "notes_on_the_results": {"notes": ["The valence band comes within 0.02 eV of its top at Γ too."]}, "run_times": {"this_property": ["r²SCAN+rVV10 single point with band energies, 6 runs (32 atoms, 8 k-points): from 20 s (bands at 16 k-points) to 2.4 min (bands at 320 k-points) on 16 vCPUs (AMD EPYC), summing to 8.3 min.", "BoltzTraP2, band interpolation and Boltzmann transport (32 atoms, 20 bands, 325 irreducible k-points): 9 s on 4 vCPUs (AMD EPYC).", "Together these used 2.2 vCPU-hours."]}}